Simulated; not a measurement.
{"formula": "BiWSbO6", "space_group": "C2", "property": "Seebeck coefficient against doping and temperature", "of": {"carriers": "electrons"}, "method": {"name": "Boltzmann equation at a constant relaxation time, on HSE06's bands with spin–orbit coupling, as our own script fitted them to its levels and r²SCAN's", "program": "The DFT code and BoltzTraP2 26.3.1", "known_error": "In our only tests with gaps over 1 eV in r²SCAN, on three oxides and TiCoSb, whose gaps reach 2.2 eV, it fell short of all 14 measured coefficients, typically by a third. Our checks add no k-points between the lines that a note describes, so a value can occasionally be off by several times what they show, above all where many bands cross near an edge, as in a supercell."}, "notes": ["Each mass is that of one parabolic band with as many electrons and the same conductivity or Seebeck coefficient.", "While one sign of carrier conducts, the coefficient depends on how the relaxation time changes with energy, and not on its length. The second set of values has scattering in proportion to the density of states, which in doped crystals missed measurements by more, nearly always falling short, and sometimes had the wrong sign.", "The highest power factor is sought among the dopings of 10¹⁷ to 10²¹ per cm³ that give the coefficient the carriers' own sign, and leave the Fermi level within 0.5 eV of the gap.", "Doping only moves the Fermi level in the static crystal's bands, which is crude at 10²¹ per cm³. Phonon drag and polarons are left out, and whether the crystal can be so doped or so heated isn't calculated.", "The remaining notes are on the crystal's structure and ground state.", "With spin–orbit coupling a gap in r²SCAN is usually too narrow, so it needn't be nearer the real one than the gap without."], "caution": "Some of these results are doubtful; see the notes after them.", "structure": {"cell": {"a": 16.363, "b": 5.648, "c": 5.505, "beta": 90.09}, "sites": [["Bi", "4c", 0.1756, 0, 0.0138], ["W", "2a", 0, 0.5661, 0], ["W", "2b", 0, 0.07, 0.5], ["Sb", "4c", 0.1727, 0.4658, 0.4877], ["O", "4c", 0.0089, 0.3619, 0.7523], ["O", "4c", 0.0082, 0.8689, 0.7466], ["O", "4c", 0.1128, 0.1397, 0.4663], ["O", "4c", 0.1099, 0.6403, 0.0331], ["O", "4c", 0.2447, 0.3163, 0.239], ["O", "4c", 0.2563, 0.8139, 0.2592]], "relaxed_in": "r²SCAN", "starting_structure": "a calculated one from the Materials Project"}, "values": {"net_doping_per_cm3": [1e+18, 1e+19, 1e+20, 1e+21], "seebeck_coefficient_microvolt_per_K": {"300 K": [-535, -336, -143, -33], "600 K": [-601, -403, -207, -62], "900 K": [-646, -447, -252, -88]}, "seebeck_coefficient_with_scattering_by_density_of_states_microvolt_per_K": {"300 K": [-518, -320, -128, -28], "600 K": [-578, -379, -182, -52], "900 K": [-618, -420, -224, -73]}, "seebeck_coefficient_by_axis_microvolt_per_K": {"best conducting": {"300 K": [-537, -339, -146, -33], "600 K": [-606, -408, -213, -62], "900 K": [-650, -452, -256, -87]}, "second": {"300 K": [-531, -333, -139, -33], "600 K": [-594, -396, -199, -63], "900 K": [-638, -440, -244, -87]}, "third": {"300 K": [null, null, null, null], "600 K": [null, null, null, null], "900 K": [null, null, null, null]}}, "conductivity_over_relaxation_time_1e18_per_ohm_m_s": {"300 K": [0.034, 0.34, 3.2, 21], "600 K": [0.03, 0.3, 2.9, 22], "900 K": [0.027, 0.27, 2.6, 22]}, "conductivity_over_relaxation_time_by_axis_1e18_per_ohm_m_s": {"best conducting": {"300 K": [0.058, 0.57, 5.6, 41], "600 K": [0.053, 0.53, 5.1, 41], "900 K": [0.049, 0.49, 4.8, 41]}, "second": {"300 K": [0.044, 0.44, 4.1, 23], "600 K": [0.037, 0.37, 3.5, 24], "900 K": [0.033, 0.32, 3.1, 24]}, "third": {"300 K": [null, null, null, null], "600 K": [null, null, null, null], "900 K": [null, null, null, null]}}, "fermi_level_above_the_conduction_band_bottom_eV": {"300 K": [-0.1, -0.04, 0.04, 0.26], "600 K": [-0.25, -0.13, 0.0, 0.26], "900 K": [-0.42, -0.24, -0.05, 0.25]}, "conductivity_mass_in_electron_masses": {"300 K": [0.83, 0.83, 0.87, 1.3], "600 K": [0.94, 0.94, 0.97, 1.3], "900 K": [1.0, 1.0, 1.1, 1.3]}, "seebeck_mass_in_electron_masses": {"300 K": [1.4, 1.4, 1.2, 1.1], "600 K": [1.2, 1.1, 1.1, 1.1], "900 K": [1.1, 1.1, 1.1, 1.0]}, "highest_power_factor_over_relaxation_time_1e10_W_per_m_K2_s": {"300 K": 6.8, "600 K": 13, "900 K": 20}, "doping_at_that_power_factor_per_cm3": {"300 K": 7e+19, "600 K": 2e+20, "900 K": 3e+20}, "seebeck_coefficient_at_that_power_factor_microvolt_per_K": {"300 K": -171, "600 K": -170, "900 K": -163}, "gap_of_these_bands_eV": 2.95}, "ground_state": {"method": "r²SCAN", "program": "dft", "energy_above_hull_meV_per_atom": 13, "magnetic_order": "none"}, "notes_on_the_results": {"notes": ["The bands are r²SCAN's, corrected by a fit to HSE06's own levels at 36 k-points. Near the edges the fit misses a point that is left out of it by about 2 meV, on average.", "The bands have a gap of 2.95 eV, against a gap of 2.24 eV in r²SCAN with spin–orbit coupling.", "Within 0.3 eV of their bottom, the conduction bands have minima at a point near k = (0.97, 0, −0.18) (2 valleys, in one spin–orbit branch). Here k is in the reciprocal axes of the conventional cell. Valleys with a barrier of under 15 meV between them count as one. Where the coupling parts the spins, a valley that is named for a point may lie beside it. Where two bands cross, the interpolation can make the crossing look like a valley.", "The sums count the calculated bands' states within 1.2 eV of the band edges, with BoltzTraP2's limit on the Fermi function's argument (fd._FD_XMAX) set to 60. For the second set, our script finds the mean squared velocity at each energy in bins of 0.005 meV, on up to eight randomly shifted k-meshes.", "BoltzTraP2 interpolated the bands from 1,689 k-points that symmetry leaves distinct, and misses further points near the edges by about 1 meV. The crystal's lattice planes lie up to 8.2 Å apart, so each k-point near a band edge was put on a line of 16 across the zone, at right angles to those planes. As a check, the sums were repeated with lines of half as many, and with a Fourier series that is smoother from one line to the next, each time with other random shifts. That changes the given tables of Seebeck coefficients and conductivities by 5% or less, with a coefficient's size taken as at least 86 μV/K and at most 500. Any that it changes by over 5%, or doesn't give, is null, as is an axis's coefficient wherever its conductivity is. So is any mass or power factor that rests on one, or itself changes by over 10%, or whose best doping isn't settled. The values along an axis are null wherever it conducts under 2% as well as the best, since the fit's errors of a few meV can exceed the bands' own dispersion along it.", "The values without an axis are for grains of all orientations side by side. In so low a symmetry the axes are the conductivity's principal ones, which are found anew at each doping and temperature. It can conduct under 5% as well along the third as it does at best, so the coefficient there is of little use.", "The remaining notes are on the crystal's structure and ground state.", "Without spin–orbit coupling, a wide gap in r²SCAN of an oxide of Bi is typically within about 10% of the measured edge of absorption."]}, "run_times": {"this_property": ["r²SCAN+SOC single point with band energies, 9 runs (18 atoms, 36 k-points): from 11 s (bands at 6 k-points) to 92 s (bands at 86 k-points) on 16 vCPUs, summing to 5.8 min.", "Gaussian-process model of a hybrid's correction to the bands, 3 runs: 3 to 6 s each on 4 vCPUs, summing to 14 s.", "HSE06+SOC single point with band energies, 2 runs (18 atoms, 15 k-points, light settings): 3.8 min (bands at 18 k-points) and 4.8 min (bands at 12 k-points) on 16 vCPUs.", "r²SCAN+SOC single point with band energies, 13 runs (18 atoms, 36 k-points): from 72 s to 4.8 min (both of those: bands at 93 k-points) on 16 vCPUs (Intel Xeon), summing to 35 min.", "BoltzTraP2, band interpolation and Boltzmann transport, 3 runs (18 atoms, 14 bands): from 23 s (1,689 irreducible k-points) to 25 s (849 irreducible k-points) on 4 vCPUs (AMD EPYC), summing to 71 s.", "BoltzTraP2, band interpolation and search for valleys (18 atoms, 14 bands, 482 irreducible k-points): 5 s on 4 vCPUs (AMD EPYC).", "Together these used 13 vCPU-hours."]}}